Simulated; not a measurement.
{"formula": "Ce(IO3)4", "space_group": "P4_2/n", "property": "Bader charges", "method": {"name": "r²SCAN+rVV10, with Bader's analysis of the density", "program": "our DFT code", "known_error": "In our tests on over 100 crystals, our DFT code's and VASP's mean charges of an element differed by 0.01 e in the median, and by about 0.3 e at most, in perchlorates, where our DFT code's match a calculation with all the electrons."}, "notes": ["A Bader charge is not an oxidation state: in a salt it's usually smaller, and in an alloy it also counts how the atoms share the space.", "Our own script averages the atoms' charges, and gives any maximum of the density on a bond between two like atoms of a non-metal or metalloid to those atoms.", "The values leave out spin–orbit coupling.", "The remaining notes are on the crystal's structure and ground state.", "The gap in r²SCAN+rVV10 is typically 20 to 30% too narrow, by our tests.", "With spin–orbit coupling a gap in r²SCAN+rVV10 is usually too narrow, so it needn't be nearer the real one than the gap without."], "caution": "The crystal's structure or ground state is in some doubt; see the notes after the results.", "structure": {"origin_choice": 2, "cell": {"a": 9.792, "c": 5.312}, "sites": [["Ce", "2a", 0.25, 0.25, 0.25], ["I", "8g", 0.0287, 0.7483, 0.2159], ["O", "8g", 0.055, 0.3357, 0.0486], ["O", "8g", 0.0926, 0.3255, 0.557], ["O", "8g", 0.1262, 0.8357, 0.7529]], "relaxed_in": "r²SCAN+rVV10", "starting_structure": "a measured one from the Crystallography Open Database"}, "values": {"mean_charges_e": {"Ce": 2.54, "I": 2.71, "O": -1.11}, "mean_basin_volumes_Å3": {"Ce": 15.0, "I": 16.6, "O": 14.4}}, "ground_state": {"method": "r²SCAN+rVV10", "program": "our DFT code", "energy_above_hull_meV_per_atom": 0, "magnetic_order": "none"}, "notes_on_the_results": {"notes": ["The remaining notes are on the crystal's structure and ground state.", "The ground state's band edges weren't searched for again with spin–orbit coupling, so its gap with that may be too wide."]}, "run_times": {"this_property": ["Our DFT code, r²SCAN+rVV10 single point with Bader charges (34 atoms, 72 k-points): 33 s on 16 vCPUs (AMD EPYC)."]}}